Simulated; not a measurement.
{"formula": "NaF", "space_group": "Fm-3m", "property": "the elastic constants, and the bulk, shear and Young's moduli", "method": {"name": "small strains, starting from the crystal as relaxed in revTPSS", "program": "VASP 6.6.1", "run_in": "revTPSS", "as_run": ["VASP strained the relaxed crystal, in revTPSS."], "in_general": "The cell is strained slightly along each independent direction, its atoms are relaxed, and the elastic constants are read from the stresses, in the ground state's own method and magnetic order. The moduli are Hill's means for a dense polycrystal at 0 K. They say how a perfect crystal gives at first, and nothing of when it yields or breaks. Our DFT code, VASP or ABINIT gives the forces and stresses, and our own scripts fit the constants to them. Outside our DFT code they also relax the atoms, and they correct VASP's stress for its cutoff."}, "notes": ["VASP strained the relaxed crystal, in revTPSS."], "structure": {"cell": {"a": 4.667}, "sites": [["Na", "4a", 0, 0, 0], ["F", "4b", 0.5, 0.5, 0.5]], "relaxed_in": "revTPSS", "starting_structure": "a measured one from the Crystallography Open Database"}, "values": {"bulk_modulus_in_GPa": 44, "shear_modulus_in_GPa": 31, "Young's_modulus_in_GPa": 76}, "notes_on_the_results": {"notes": ["Elastic constants in GPa (atoms relaxed under strains of about 1%): C₁₁ = 92.6, C₁₂ = 19.6, C₄₄ = 28.1.", "A polycrystal, by Hill's mean: bulk modulus 43.9 GPa, shear modulus 31.2 GPa, Young's modulus 75.7 GPa, Poisson's ratio 0.21."]}, "run_times": {"this_calculation": ["The learned potential PET-OMat, finite-difference Hessian to precondition DFT's relaxation, 2 runs (2 atoms): 1 s each on 4 vCPUs (AMD EPYC).", "VASP, revTPSS relaxation in a fixed cell for the elastic constants, 2 runs (2 atoms, 9×9×9 k-mesh, 1 step): 27 s each on 4 vCPUs (AMD EPYC).", "Together these used 3.7 vCPU-minutes."]}}